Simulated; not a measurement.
{"formula": "Sr4FeMoO8", "space_group": "C2/m", "property": "relaxed structure and formation energy", "method": {"name": "r²SCAN+U (U = 2.5 eV on Fe and 2.7 eV on Mo)", "program": "dft", "known_error": "On oxides and halides with a U in our tests, it missed measured formation enthalpies by 0.03 eV per atom and volumes by 1% on average. Its competing phases and elements may have used any of our builds. Put on one zero, their energies agreed within 0.13 meV per atom in nine of ten, but about one magnetic run in fifty ended in another state."}, "notes": ["A learned potential took the relaxation's first steps, and DFT finished it. No distortion of lower symmetry was looked for, except any that an order of spins or orbitals brings, so the crystal may be unstable against one.", "The hull is built from a list of measured and predicted phases of these elements, in the same method. Most of those were relaxed by a learned potential and then loosely by DFT, which in a few left the potential's cell as it was.", "The energies of the metals with a U, and of O₂, F₂ and Cl₂, each have a shift that is fitted to measured formation enthalpies.", "A label such as Sr1 counts that element's sites, in the structure's order.", "The formation energy is relative to fcc Sr (ferromagnetic in r²SCAN, unlike the real metal; the moments lower that metal by about 8 meV per Sr atom), Fe's fitted energy, Mo's fitted energy and O₂'s fitted energy.", "Its gap is called direct or indirect in the zone of the magnetic cell, which is twice as large as the crystal's primitive cell and folds its bands.", "The gap in r²SCAN+U may be too narrow, but a U on Mo or W can also open a gap in a crystal that is really a metal.", "r²SCAN+U can choose the wrong magnetic order, or give one to a crystal that really has none.", "With a U, an order of the d orbitals can distort a crystal far more than it really does."], "caution": "Some of these results are doubtful; see the notes after them.", "values": {"formation_energy_eV_per_atom": -2.71, "energy_above_hull_meV_per_atom": 0, "band_gap_eV": 0.87, "gap_is_direct": true, "least_direct_gap_eV": 0.87, "density_g_per_cm3": 5.37, "volume_Å3_per_atom": 13.93, "magnetic_order": "antiferromagnetic", "kind_of_order_is_decided_in_this_method": true, "net_moment_μB_per_formula_unit": 0.0, "dimensions_of_bonding": 3, "is_polar": false, "nearest_neighbours_Å": {"Mo–O": 1.88, "Fe–O": 1.98, "Sr–O": 2.42}, "neighbours": {"Sr1 and Sr2": "9 O at 2.42 to 2.78 Å", "Fe": "6 O (2 at 1.98, 2 at 2.00 and 2 at 2.06 Å) [FeO₆ octahedron]", "Mo": "6 O (2 at 1.88, 2 at 1.97 and 2 at 2.04 Å) [MoO₆ octahedron]", "O1": "1 Fe at 2.06 Å and 5 Sr (1 at 2.42, 2 at 2.77 and 2 at 2.78 Å)", "O2": "1 Mo at 2.04 Å and 5 Sr (1 at 2.46 and 4 at 2.77 Å)", "O3 and O4": "1 Mo at 1.88 to 1.97 Å, 1 Fe at 1.98 to 2.00 Å (Mo–O–Fe 178°) and 4 Sr at 2.66 to 2.73 Å"}, "shortest_distances_of_other_pairs_Å": {"Sr–Mo": 3.34, "Sr–Fe": 3.34, "Sr–Sr": 3.72, "Fe–Mo": 3.88}, "lowest_mixture_of_other_formulas": [{"formula": "Sr3Fe2O6", "space_group": "I4/mmm", "share_of_atoms": 0.393, "formation_energy_eV_per_atom": -2.55, "structure_is_from": "the Materials Project"}, {"formula": "Sr3MoO6", "space_group": "P1", "share_of_atoms": 0.357, "formation_energy_eV_per_atom": -2.848, "structure_is_by_analogy": true}, {"formula": "Sr4Mo3O10", "space_group": "Pbca", "share_of_atoms": 0.202, "formation_energy_eV_per_atom": -2.695, "structure_is_by_analogy": true}, {"formula": "SrO", "space_group": "Fm-3m", "share_of_atoms": 0.048, "formation_energy_eV_per_atom": -3.05, "structure_is_from": "the Materials Project"}], "energy_above_that_mixture_meV_per_atom": 0}, "structure": {"cell": {"a": 5.536, "b": 12.728, "c": 5.537, "beta": 90.97}, "sites": [["Sr", "4g", 0, 0.3519, 0], ["Sr", "4h", 0, 0.1462, 0.5], ["Fe", "2a", 0, 0, 0], ["Mo", "2d", 0, 0.5, 0.5], ["O", "4g", 0, 0.1615, 0], ["O", "4h", 0, 0.3397, 0.5], ["O", "4i", 0.2458, 0, 0.7454], ["O", "4i", 0.2613, 0, 0.2546]], "relaxed_in": "r²SCAN+U (U = 2.5 eV on Fe and 2.7 eV on Mo)", "before_relaxation": {"source": "a calculated one from the Materials Project", "space_group": "Cmmm", "cell": {"a": 5.592, "b": 12.814, "c": 5.662}, "sites": [["Sr", "4i", 0, 0.3518, 0], ["Sr", "4j", 0, 0.1462, 0.5], ["Fe", "2a", 0, 0, 0], ["Mo", "2c", 0.5, 0, 0.5], ["O", "4i", 0, 0.1612, 0], ["O", "4j", 0, 0.3387, 0.5], ["O", "8o", 0.2543, 0, 0.2509]]}}, "notes_on_the_results": {"notes": ["The crystal's relaxation began in space group Cmmm with 14 atoms in the primitive cell, and didn't keep that symmetry.", "Through its 9 O, Sr1 shares faces with 5 Sr, 2 Fe and 2 Mo, edges with 4 Sr, and corners with 8 Sr and 1 Fe. Through its 9 O, Sr2 shares faces with 5 Sr, 2 Fe and 2 Mo, edges with 4 Sr, and corners with 8 Sr and 1 Mo. Through its 6 O, Fe shares faces with 8 Sr, and corners with 2 Sr and 4 Mo. Through its 6 O, Mo shares faces with 8 Sr, and corners with 2 Sr and 4 Fe.", "No other structure of this formula was found to lie lower.", "Occupations of the d shells' natural orbitals, out of 1 for each spin, with U = 2.5 eV on Fe and 2.7 eV on Mo: Fe, majority 1.00 × 3, 0.99 × 2 and minority 0.28, 0.21, 0.14, 0.10, 0.09; Mo, majority 0.97, 0.41, 0.37, 0.35, 0.34 and minority 0.38 × 2, 0.31 × 2, 0.25.", "The electrons with a U may settle in several states, and this is the lowest that a search found in this cell. The orbitals with a U have less symmetry than the starting structure, and the atoms were free to follow."]}, "run_times": {"relaxation_and_ground_state": ["The learned potential PET-OMat, first guess at the structure, which DFT may not use (14 atoms): 8 s on 4 vCPUs (Intel Xeon).", "r²SCAN+U single point, 13 runs: from 14 s (14 atoms, 72 k-points, light settings) to 35 s (28 atoms, 36 k-points, spin-polarised, light settings) on 4 vCPUs (AMD EPYC), summing to 5.3 min.", "r²SCAN+U single point, 25 runs (spin-polarised): from 10 s (28 atoms, 18 k-points, light settings) to 55 s (28 atoms, 120 k-points) on 16 vCPUs (AMD EPYC), summing to 8.7 min.", "r²SCAN+U search for the lowest filling of the orbitals, 3 runs (spin-polarised, light settings): from 33 s (28 atoms, 12 k-points) to 2.9 min (14 atoms, 3×3×3 k-mesh) on 4 vCPUs (AMD EPYC), summing to 6.2 min.", "r²SCAN+U relaxation, 10 runs (spin-polarised): from 20 s (14 atoms, 120 k-points, 7 steps) to 98 s (28 atoms, 60 k-points, 11 steps) on 16 vCPUs (AMD EPYC), summing to 10 min.", "r²SCAN+U single point with band energies, 3 runs (28 atoms, 120 k-points, spin-polarised): from 51 s (bands at 30 k-points) to 94 s (bands at 179 k-points) on 16 vCPUs (AMD EPYC), summing to 3.5 min.", "Together these used 6.7 vCPU-hours."]}}